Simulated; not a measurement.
{"film": "amorphous In–Ga–Zn oxide (In:Ga:Zn = 1:3:6)", "defect": "one added H", "method": "Plane-wave PAW DFT in VASP 6.6.1, with the potentials In_d, Ga_d_GW, Zn, O and H, at 450 eV, in a periodic amorphous cell of about 72 metal atoms, made self-consistent at the one k-point (¼, ¼, ¼). Each run begins with a rough one in PBEsol, which in a charged cell gives a BRMIX warning, as it starts from neutral atoms. Every run is a single point at a structure that r²SCAN relaxed in our DFT code, in a cell that a learned potential had quenched. A defect's structure is a minimum from a search about one site. It needn't be the lowest there, nor its charge the stable one. The cell has one defect for about 100 O, and a uniform background cancels any charge. Its O are matched to the perfect film's by the least movement, which also names any vacant site, and a distance from the defect is from the nearest of that site and its H. r²SCAN and LAK are meta-GGAs, and HSE06 is a screened hybrid. A shift is a core electron's binding energy, as XPS sees it, less its element's mean in the perfect cell. An initial-state shift has no hole, and is that of the depth of r²SCAN's 1s level, for the metals too. A shift with the hole comes from the cost in total energy of taking an electron from one atom's O 1s, In 3d, Ga 2p or Zn 2p shell and out of the cell, while the valence electrons relax, without spin, and the atoms and the other core electrons are held. That cost less the 1s level's depth is set against its mean over eight O, or two atoms of that metal, drawn at random from the perfect cell, and the difference is added to the initial-state shift. A defect's cell is aligned with the perfect one on the levels of the half of the atoms that lie furthest from the defect. The atoms described are any hydroxyl's O, the nearest metal to any H on metal and, where electrons are trapped, the nearby metal or pair of metals whose spheres gain most s electrons in r²SCAN. Beside an H, those must also match the metals that hold the electrons in our DFT code. If that leaves no O or no metal, the most changed one is added, which is that within 4 Å whose 1s level the defect moves most, up or down. In, Ga and Zn count as bonded to O within 2.65, 2.35 and 2.5 Å, and to H within 2.45, 2.2 and 2.25, and H to O within 1.3.", "film's_making": "The film is modelled by 8 cubic, periodic and stoichiometric cells of 154 atoms, with no surface and no hydrogen of their own. A learned potential cooled each from a melt, at 10 K/ps from 1,900 to 700 K, at no pressure. r²SCAN relaxed the cells to zero pressure, though a cube keeps a shear stress of about 1 GPa, and aged them: it put a vacancy (neutral, and +2) or a proton at each O, or a hydride beside each metal atom, relaxed, undid that and relaxed again, and kept any form that was over 0.04 eV lower with no O–O or metal–metal bond. A wider search can still find lower ones. A sputtered or ALD film isn't made so, and its structure may differ.", "known_errors": "An initial-state shift can have the wrong sign beside a defect: in our first 450 or so defects, r²SCAN's hole added 0.4 to 1.0 eV at a hydroxyl, and took 0.3 to 1.0 eV from a metal with trapped electrons, 0.2 ± 0.1 from a hydride's metal and 0.1 ± 0.2 from an O beside a vacancy. Beside a charged defect that was alone, with no free carriers, the shifts would be roughly 0.2 eV higher for each positive charge and lower for each negative one, which can be 100% of them, and that isn't added. The few drawn atoms leave the zero of the shifts with a hole unsure by about 0.04 eV, or 8% of a shift of 0.5 eV. In five defects' cells, a cutoff of 600 eV or four k-points moved r²SCAN's shifts by at most 0.01 eV, or 2% of their mean size. Between gases, such shifts were within about 5% of those of PySCF with all electrons, though each metal had only two or three gases. No larger cell was tried, and no second code has repeated a film.", "lab_check": "Against hydroxyls' measured O 1s shifts in eight crystalline hydroxides and oxyhydroxides, r²SCAN's were 14% (0.16 eV) off on average, mostly too small, which passes our bar of 25%. LAK's and HSE06's were 12% off. In amorphous InGaZnO₄, ZnGa₂O₄ and ZnAl₂O₄, seven separations of O 1s from a metal's line, less the same in that metal's own oxide, were 92% (0.23 eV) off in r²SCAN, which misses that bar, though the sources themselves scatter by 0.1 to 0.3 eV. The shifts of metal–metal bonds in GaSe and InSe had the right sign and were 33% too small, but are too few for a test. No shift at a vacancy or a hydride was checked.", "series": "XPS shifts: added H atoms in amorphous In–Ga–Zn oxide (In:Ga:Zn = 1:3:6)", "cell": {"name": "cell 2, site 124", "atoms_with_no_defect": "In7 Ga21 Zn42 O84", "side_Å": 12.38, "film's_density_g/cm³": 5.44}, "charge": "−1", "hydrogen_is": "H on metal", "atoms_within_4_Å_of_the_defect_or_described_below,_by_their_numbers_in_this_cell,_xyz_in_Å": "H 154: 0.00 0.00 0.00; Ga 9: 1.42 -0.01 0.71; Ga 11: -2.18 0.39 0.42; O 113: -1.84 1.22 -1.25; Zn 45: -0.66 0.27 -2.53; O 148: -1.58 0.70 2.08; O 122: 1.99 -1.88 -0.63; O 81: 2.67 0.82 -0.40; O 133: 1.29 -1.30 2.16; O 76: 1.32 1.29 2.15; O 150: -0.61 -1.61 -2.31; O 106: -2.60 -1.42 0.23; Zn 44: -0.14 -0.25 3.04; O 149: 0.74 1.74 -2.42; Zn 51: 1.34 -2.84 0.95; In 1: -0.54 3.03 -1.17; Ga 25: 1.05 -2.33 -2.16; Zn 52: -1.84 -2.63 -1.10; O 124: -0.36 -3.52 0.29; O 98: -1.00 3.38 0.79; Zn 55: 0.28 2.86 2.21; Ga 17: 2.46 2.35 -1.50", "about_this_form": ["This form came from a search for H on metal, which usually isn't the lowest at this charge: in r²SCAN a hydroxyl beside a metal–metal bond is often lower."], "atoms": [{"line": "O 1s of atom 122", "is": "the most changed O within 4 Å", "neighbours_(and_how_many_O_each_metal_has)": "Ga at 1.85 Å (4 O), Zn at 1.93 Å (4 O), Zn at 1.96 Å (4 O)", "from_the_defect_Å": 2.81, "in_the_perfect_film": "Ga at 1.88 Å (4 O), Zn at 2.01 Å (4 O), Zn at 2.02 Å (4 O), Ga at 2.10 Å (5 O)", "moved_from_there_Å": 0.14, "initial-state_shift_in_r²SCAN_eV": -0.1, "of_which_the_change_from_the_perfect_film_eV": -0.5, "shift_with_the_hole_eV": {"r²SCAN": -0.13, "LAK": -0.14, "HSE06": -0.14}}, {"line": "Ga 2p of atom 9", "is": "the nearest metal to an H on metal", "neighbours": "O at 1.87, 1.94 and 1.94 Å; H at 1.59 Å; nearest metal Zn at 2.81 Å", "from_the_defect_Å": 1.59, "in_the_perfect_film": "O at 1.88, 1.90, 1.92, 1.97 and 2.10 Å; nearest metal Ga at 2.71 Å", "moved_from_there_Å": 0.7, "initial-state_shift_in_r²SCAN_eV": 0.01, "of_which_the_change_from_the_perfect_film_eV": -0.06, "shift_with_the_hole_eV": {"r²SCAN": -0.22, "LAK": -0.18, "HSE06": -0.28}}], "other_atoms_within_4_Å": {"columns": "the atom (and its neighbours), its distance from the defect in Å, its initial-state shift in r²SCAN, and the change in that from the perfect film, in eV", "rows": ["Ga 11 (4 O) 2.25 0.07 0.03", "O 113 (InGaZn2) 2.54 0.52 -0.04", "Zn 45 (4 O) 2.63 0.15 0.01", "O 148 (GaZn2) 2.71 -0.51 -0.16", "O 81 (Ga3) 2.82 -0.18 0.04", "O 133 (GaZn3) 2.83 -0.22 -0.14", "O 76 (GaZn3) 2.84 -0.52 -0.09", "O 150 (GaZn2) 2.88 0.25 -0.09", "O 106 (Ga2Zn) 2.97 0.30 -0.07", "Zn 44 (5 O) 3.06 -0.51 0.07", "O 149 (InGaZn2) 3.07 0.22 0.01", "Zn 51 (4 O) 3.28 -0.37 -0.37", "In 1 (5 O) 3.29 0.25 0.03", "Ga 25 (4 O) 3.34 0.07 -0.21", "Zn 52 (5 O) 3.39 0.28 -0.01", "O 124 (GaZn3) 3.55 0.02 -0.09", "O 98 (InGaZn) 3.62 -0.31 0.03", "Zn 55 (4 O) 3.63 -0.67 -0.15", "Ga 17 (5 O) 3.72 0.28 -0.03"]}, "initial-state_shifts_in_r²SCAN_of_the_cell's_84_O": {"mean_change_from_the_perfect_film_of_the_11_within_4_Å_eV": -0.1, "greatest_eV": {"here": 0.64, "at_the_same_sites_in_the_perfect_film": 0.78}, "number_over_+0.8_eV": {"here": 0, "at_the_same_sites_in_the_perfect_film": 0}}, "rough_addition_to_the_shifts_beside_the_defect_if_it_were_alone,_with_no_background_or_free_carriers,_as_a_point_charge_in_the_film's_calculated_static_permittivity_eV": -0.23, "mean_seconds_for_one_hole_on_16_vCPUs,_with_the_last_two_starting_from_r²SCAN's_orbitals": {"the start in PBEsol": 168, "r²SCAN": 227, "LAK": 284, "HSE06": 1836}, "run_times": ["r²SCAN ground state, with core levels and field gradients, in VASP, 2 runs (154 to 155 atoms): 357 to 463 s each on 16 vCPUs (Intel Xeon).", "single points with a core hole in r²SCAN, then LAK, then HSE06, in VASP, 2 runs (155 atoms): 1,938 to 3,094 s each on 16 vCPUs (AMD EPYC, Intel Xeon).", "LAK ground state, with core levels and field gradients, in VASP (155 atoms): 793 s on 16 vCPUs (AMD EPYC).", "HSE06 ground state, with core levels and field gradients, in VASP (155 atoms): 2,660 s on 16 vCPUs (AMD EPYC)."]}